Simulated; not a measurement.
{"formula": "Sr3CaMnO6", "space_group": "R-3c", "property": "lattice thermal conductivity", "of": {"temperature_K": 600}, "method": {"name": "the phonons' Boltzmann equation with three-phonon, four-phonon and isotope scattering but none by spins, and wave-like tunnelling between branches, on forces from r²SCAN+U", "program": "The DFT code, phono3py 4.13 and FourPhonon 1.3, with our own scripts for the force constants", "known_error": "In our test of r²SCAN near 300 K on 44 crystals that are bonded in three dimensions, it lay typically 13% above single crystals' measured values and 50% above polycrystals', and one in ten was off by a factor of 2. None of those was a metal or a magnet, or held hydrogen."}, "notes": ["Sr and Ca are ordered here on sites with like surroundings, over which a real sample may mix them at random. The conductivity is the ordered model's. Scattering by disorder is left out, so the disordered alloy's may be several times lower, above all where it mixes unlike masses.", "The conductivity is a mean over directions, for the perfect lattice as it is at 0 K, whether or not that survives to this temperature.", "The force constants were fitted to the forces in 64 randomly displaced supercells, with Born charges found by perturbation theory with PBEsol+U, on the crystal as relaxed in that, with a U of 3.9 eV on Mn.", "The forces are those of the antiferromagnetic state that was calculated, at 0 K. Heat that the spins carry is left out, and so is their scattering of phonons. That scattering would lower the lattice's part, above all where the spins are disordered. In our test at 300 K, MnF₂, MnO and MnTe, and NiO and Fe₂O₃ with a U, came out at 0.7 to 1.4 times their measured conductivities, but Cr₂O₃ at 3.4 times.", "The strongest bonds set the cubic forces' share, which says little of a loosely held atom.", "The carriers' medians are weighted by the heat that each mode carries, and that of the free path needn't be the product of the other two. These medians follow whichever modes still carry the heat, so more scattering can raise them.", "Branches are counted from the lowest at each wavevector.", "The phonons' mesh has 375 wavevectors, and a listed mode's share of the heat is that of all its equivalent wavevectors together. The modes nearest Γ also stand for the longer waves that the mesh misses, so their shares, and those of the lowest frequencies, depend on the mesh.", "Tunnelling between branches is in the conductivity, and is left out of the shares of the heat and of the medians.", "The heat capacity and the diffusivity too are the vibrations' alone.", "Wavevectors q are in the reciprocal axes of the conventional cell.", "The remaining notes are on the crystal's structure and ground state.", "In our tests on oxides, the gap in r²SCAN with a U missed measured ones by 0.5 eV on average, and was about as often too wide as too narrow.", "r²SCAN+U can choose the wrong magnetic order, or give one to a crystal that really has none."], "structure": {"cell": {"a": 9.634, "c": 11.371}, "sites": [["Sr", "18e", 0.3643, 0, 0.25], ["Ca", "6a", 0, 0, 0.25], ["Mn", "6b", 0, 0, 0], ["O", "36f", 0.0217, 0.1733, 0.3988]], "relaxed_in": "r²SCAN+U (U = 1.7 eV on Mn)", "starting_structure": "a guess, made by putting other elements into another crystal's structure, and relaxing or resizing it with learned potentials"}, "values": {"conductivity_W_per_m_K": 3.4, "conductivity_by_axis_W_per_m_K": {"a": 2.9, "b": 2.9, "c": 4.4}, "isotopically_pure_conductivity_W_per_m_K": 3.4, "conductivity_in_100_nm_grains_W_per_m_K": 2.8, "conductivity_by_axis_within_one_100_nm_grain_W_per_m_K": {"a": 2.3, "b": 2.3, "c": 3.8}, "frequency_below_which_heat_is_carried_in_100_nm_grains_cm-1": {"50%": 91, "90%": 300}, "percent_of_heat_by_the_lowest_three_branches_in_100_nm_grains": 59, "lattice_thermal_diffusivity_mm2_per_s": 1.2, "isochoric_heat_capacity_MJ_per_m3_K": 2.84, "heat_carriers": {"median_free_path_nm": 14, "median_speed_km_per_s": 3.4, "median_lifetime_ps": 3.3, "percent_of_heat_capacity_that_carries_half_the_heat": 0.91}, "frequency_below_which_heat_is_carried_cm-1": {"50%": 75, "90%": 246}, "percent_of_heat_by_frequency_cm-1": {"0 to 50": 29, "50 to 100": 35, "100 to 150": 13, "150 to 200": 6, "200 to 250": 7, "250 to 300": 1, "300 to 350": 3, "350 to 400": 1, "over 400": 4}, "percent_of_heat_by_branch": {"1": 21, "2": 22, "3": 23, "4": 3, "5": 1, "6": 1, "7 to 66": 29}, "modes_that_carry_the_most_heat": [{"branch": 3, "at": "q = (1/5, 0, 0)", "equivalent_wavevectors": 6, "frequency_cm-1": 50, "speed_km_per_s": 6.2, "lifetime_ps": 10, "percent_of_heat": 5.7}, {"branch": 1, "at": "q = (1/5, 0, 0)", "equivalent_wavevectors": 6, "frequency_cm-1": 28, "speed_km_per_s": 3.5, "lifetime_ps": 24, "percent_of_heat": 4.4}, {"branch": 3, "at": "q = (1/5, 0, 1/5)", "equivalent_wavevectors": 6, "frequency_cm-1": 63, "speed_km_per_s": 6.0, "lifetime_ps": 7.4, "percent_of_heat": 3.2}, {"branch": 3, "at": "q = (0, 0, 1/5)", "equivalent_wavevectors": 2, "frequency_cm-1": 42, "speed_km_per_s": 6.8, "lifetime_ps": 18, "percent_of_heat": 3.0}, {"branch": 3, "at": "q = (0, 1/5, 1/5)", "equivalent_wavevectors": 6, "frequency_cm-1": 62, "speed_km_per_s": 6.0, "lifetime_ps": 6.4, "percent_of_heat": 2.7}, {"branch": 2, "at": "q = (0, 1/5, 1/5)", "equivalent_wavevectors": 6, "frequency_cm-1": 40, "speed_km_per_s": 3.8, "lifetime_ps": 14, "percent_of_heat": 2.6}, {"branch": 2, "at": "q = (1/5, 0, 1/5)", "equivalent_wavevectors": 6, "frequency_cm-1": 40, "speed_km_per_s": 3.9, "lifetime_ps": 14, "percent_of_heat": 2.5}, {"branch": 2, "at": "q = (1/5, 0, 0)", "equivalent_wavevectors": 6, "frequency_cm-1": 29, "speed_km_per_s": 3.6, "lifetime_ps": 13, "percent_of_heat": 2.5}], "heat_capacity_weighted_anharmonic_linewidth_percent_of_frequency": 3.3, "cubic_forces_at_classical_thermal_displacements_percent_of_harmonic": 19, "four_phonon_percent_of_heat_carrying_phonons_scattering": 9, "tunnelling_percent_of_conductivity": 17}, "ground_state": {"method": "r²SCAN+U", "program": "dft", "energy_above_hull_meV_per_atom": 0, "magnetic_order": "antiferromagnetic"}, "notes_on_the_results": {"notes": ["The conductivity would be 9% higher without four-phonon scattering, and unchanged in the relaxation-time approximation.", "Our own correction for the longest sound waves, which phono3py's mesh samples poorly, gives 11% of the conductivity.", "The grains' walls are taken to scatter every phonon. The conductivity in grains includes 0.56 W/(m K) of tunnelling, which was calculated again with the walls' scattering added to the modes' widths. The values by axis within one grain include tunnelling.", "Tunnelling isn't calculated again for the mean values without four-phonon scattering and with one isotope of each element, but is held at 0.56 W/(m K).", "By the fitted force constants, the lowest optical mode at Γ is 118 cm⁻¹, moving the atoms mostly perpendicular to c, with 99% of its kinetic energy on Sr; and the lowest mode of the waves that double the cell, at q = (1/2, 0, 1/2), is 81 cm⁻¹, moving the atoms mostly perpendicular to c, with 68% of its kinetic energy on Sr, 14% on O and 10% on Ca. A mode can be low because its atoms are heavy, so these shares needn't show which atom is held most loosely.", "A separate calculation of its harmonic spectrum, by frozen waves, found no imaginary mode at its own wavevectors."]}, "run_times": {"this_property": ["Drawing of randomly displaced supercells: 3 s on 4 vCPUs (AMD EPYC).", "r²SCAN+U single point, 68 runs (spin-polarised): from 13 s (66 atoms, 4 k-points) to 83 s (110 atoms, 2×2×2 k-mesh) on 16 vCPUs, summing to 32 min.", "PBEsol+U single point (22 atoms, 32 k-points, spin-polarised): 17 s on 4 vCPUs (AMD EPYC).", "PBEsol+U single point (22 atoms, 128 k-points, spin-polarised): 13 s on 16 vCPUs (AMD EPYC).", "PBEsol+U relaxation (22 atoms, 32 k-points, spin-polarised, 5 steps): 9 s on 16 vCPUs (AMD EPYC).", "PBEsol+U single point with band energies, 2 runs (22 atoms, 128 k-points, spin-polarised): 19 s (bands at 55 k-points) and 19 s (bands at 44 k-points) on 16 vCPUs (AMD EPYC).", "PBEsol+U DFPT permittivity and Born charges with their ground state (22 atoms, 54 k-points, further k-points of its own for the field's response, spin-polarised): 62 s on 16 vCPUs (AMD EPYC).", "phono3py and FourPhonon, phonon Boltzmann transport with three-phonon scattering and randomly sampled four-phonon processes, after a fit of force constants to given forces (22 atoms, 375 three-phonon q-points): 7.0 min on 16 vCPUs (AMD EPYC).", "Together these used 11 vCPU-hours."]}}